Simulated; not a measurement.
{"formula": "Ba5Nb3O3F20", "space_group": "P6_3/m", "property": "relaxed structure and formation energy", "method": {"name": "r²SCAN", "program": "dft", "known_error": "On oxides and halides in our tests, it missed measured formation enthalpies by 0.07 eV per atom and volumes by 1% on average. Its competing phases and elements may have used any of our builds. Put on one zero, their energies agreed within 0.13 meV per atom in nine of ten, but about one magnetic run in fifty ended in another state."}, "notes": ["The hull is built from a list of measured and predicted phases of these elements, in the same method. Most of those were relaxed by a learned potential and then loosely by DFT, which in a few left the potential's cell as it was.", "In our tests the cohesive energies of 22 transition metals missed by 0.4 eV per atom on average, and a compound carries its elements' errors in proportion.", "A label such as Ba1 counts that element's sites, in the structure's order.", "The formation energy is relative to bcc Ba, bcc Nb, O₂ molecules and F₂ molecules.", "Our list of phases has no other structure of this formula, so none was compared.", "The relaxed crystal is itself among the listed phases, one from the Materials Project.", "Where the moments lie on non-metals, the gap in r²SCAN can be far narrower than a hybrid functional's.", "r²SCAN can choose the wrong magnetic order, or give one to a crystal that really has none."], "caution": "Some of these results are doubtful; see the notes after them.", "structure": {"cell": {"a": 11.837, "c": 7.898}, "sites": [["Ba", "2b", 0, 0, 0], ["Ba", "2c", "1/3", "2/3", 0.25], ["Ba", "6h", 0.4475, 0.0912, 0.25], ["Nb", "6h", 0.0462, 0.7177, 0.25], ["O", "6h", 0.418, 0.3064, 0.25], ["F", "4f", "1/3", "2/3", 0.6261], ["F", "6h", -0.0177, 0.8476, 0.25], ["F", "6h", 0.1581, 0.4067, 0.25], ["F", "12i", 0.0583, 0.7809, 0.0129], ["F", "12i", 0.1034, 0.6104, 0.0976]], "relaxed_in": "r²SCAN", "before_relaxation": {"source": "a calculated one from the Materials Project", "space_group": "P6_3/m", "cell": {"a": 12.1, "c": 8.028}, "sites": [["Ba", "2b", 0, 0, 0], ["Ba", "2c", "1/3", "2/3", 0.25], ["Ba", "6h", 0.4461, 0.0869, 0.25], ["Nb", "6h", 0.0457, 0.7169, 0.25], ["O", "6h", 0.4134, 0.2993, 0.25], ["F", "4f", "1/3", "2/3", 0.6261], ["F", "6h", 0.0008, 0.8591, 0.25], ["F", "6h", 0.1618, 0.4104, 0.25], ["F", "12i", 0.0524, 0.7743, 0.0101], ["F", "12i", 0.1001, 0.6077, 0.0984]]}}, "values": {"formation_energy_eV_per_atom": -3.68, "energy_above_hull_meV_per_atom": 52, "cohesive_energy_eV_per_atom": 5.47, "band_gap_eV": 1.36, "gap_is_direct": false, "least_direct_gap_eV": 1.38, "density_g_per_cm3": 4.83, "volume_Å3_per_atom": 15.46, "magnetic_order": "ferromagnetic", "kind_of_order_is_decided_in_this_method": false, "net_moment_μB_per_formula_unit": 1.0, "dimensions_of_bonding": 3, "is_polar": false, "nearest_neighbours_Å": {"Nb–O": 1.75, "F–F": 1.96, "Nb–F": 1.99, "Ba–F": 2.61}, "neighbours": {"Ba1": "12 F (6 at 2.61 and 6 at 3.00 Å) [distorted BaF₁₂ cuboctahedron]", "Ba2": "11 F (3 at 2.72, 6 at 2.74 and 2 at 2.97 Å)", "Ba3": "9 F at 2.70 to 2.98 Å and 2 O at 2.74 and 2.80 Å", "Nb": "1 O at 1.75 Å and 6 F (2 at 1.99, 1 at 2.02 and 3 at 2.09 Å) [NbOF₆ pentagonal bipyramid]", "O": "1 Nb at 1.75 Å and 2 Ba at 2.74 and 2.80 Å", "F1": "1 F at 1.96 Å and 4 Ba (3 at 2.91 and 1 at 2.97 Å)", "F2 and F3": "1 Nb at 2.02 to 2.09 Å and 2 Ba at 2.61 to 2.72 Å", "F4": "1 Nb at 1.99 Å and 2 Ba at 2.78 and 3.00 Å", "F5": "1 Nb at 2.09 Å and 3 Ba (1 at 2.74, 1 at 2.79 and 1 at 2.98 Å)"}, "shortest_distances_of_other_pairs_Å": {"Ba–Nb": 3.74, "Ba–Ba": 3.95}, "lowest_mixture_of_other_formulas": [{"formula": "Ba4Nb2O3F12", "space_group": "C2/c", "share_of_atoms": 0.565, "formation_energy_eV_per_atom": -3.799, "structure_is_from": "the Materials Project"}, {"formula": "BaNbF7", "space_group": "Pa-3", "share_of_atoms": 0.387, "formation_energy_eV_per_atom": -3.753, "structure_is_by_analogy": true}, {"formula": "BaF2", "space_group": "Fm-3m", "share_of_atoms": 0.032, "formation_energy_eV_per_atom": -4.183, "structure_is_from": "the Materials Project"}, {"formula": "O2", "space_group": "C2/m", "share_of_atoms": 0.016, "formation_energy_eV_per_atom": -0.028, "structure_is_from": "the Materials Project"}], "energy_above_that_mixture_meV_per_atom": 52}, "notes_on_the_results": {"notes": ["DFT reaches this structure both by itself and after a learned potential has taken the relaxation's first steps. No distortion of lower symmetry was looked for, except any that an order of spins or orbitals brings, so the crystal may be unstable against one.", "Another state ties with parallel spins, which are shown by convention.", "The lowest orders that were compared lie within 1 meV per magnetic atom of each other, so in this method the crystal would order only below about 10 K, if at all, unless other pairs of spins couple more strongly.", "Through its 12 F, Ba1 shares faces with 2 Ba, edges with 6 Nb, and corners with 6 Ba. Through its 11 F, Ba2 shares faces with 3 Ba and 3 Nb, and edges with 6 Ba. Through its 2 O and 9 F, Ba3 shares faces with 3 Ba and 1 Nb, edges with 4 Ba and 2 Nb, and corners with 2 Ba and 2 Nb. Through its 1 O and 6 F, Nb shares faces with 2 Ba, edges with 4 Ba, and corners with 2 Ba.", "The magnetic order is undecided, since the lowest states are too close to rank with confidence.", "The gap depends on the order: in r²SCAN and on the same k-points, another state, with opposed spins and no net moment, has a gap that is 0.11 eV wider.", "The band gap is indirect, from Γ to A. Both edges of the gap belong to the minority spin. The least direct gap within one spin lies at H."]}, "run_times": {"relaxation_and_ground_state": ["The learned potential PET-MAD, first guess at the structure, which DFT may not use (62 atoms): 25 s on 4 vCPUs (AMD EPYC).", "r²SCAN single point, 10 runs: from 14 s (62 atoms, 12 k-points, light settings) to 2.4 min (124 atoms, 2×2×2 k-mesh, spin-polarised, light settings) on 4 vCPUs, summing to 10 min.", "r²SCAN single point, 2 runs (spin-polarised): 45 s (62 atoms, 96 k-points) and 83 s (124 atoms, 48 k-points) on 16 vCPUs (AMD EPYC).", "r²SCAN relaxation, 2 runs (62 atoms, spin-polarised): 24 s (12 k-points, 8 steps) and 1.7 min (80 k-points, 12 steps) on 16 vCPUs (AMD EPYC).", "r²SCAN single point, 3 runs (62 atoms, 12 k-points, spin-polarised, light settings): 1.7 to 5.0 min each on 4 vCPUs, summing to 11 min.", "r²SCAN single point (124 atoms, 2×2×2 k-mesh, spin-polarised, light settings): 31 s on one H100 GPU.", "r²SCAN single point, 2 runs (124 atoms, 6 k-points, spin-polarised, light settings): 77 s to 2.1 min each on 16 vCPUs (AMD EPYC).", "r²SCAN single point with band energies, 2 runs (62 atoms, 96 k-points, spin-polarised): 55 s (bands at 21 k-points) and 85 s (bands at 28 k-points) on 16 vCPUs.", "Together these used 4.1 vCPU-hours and 31 s of an H100."]}}